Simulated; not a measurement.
{"formula": "RbBr", "space_group": "Fm-3m", "property": "relaxed structure and ground state", "method": {"name": "rev-vdW-DF2", "program": "VASP 6.6.1", "in_general": "The crystal is relaxed with density functional theory in VASP, a plane-wave PAW code, using rev-vdW-DF2, a nonlocal van der Waals functional, with spin. DFT starts from a learned potential's guess (PET-MAD or PET-OMat) where that lies near the starting structure, and from the starting structure too where the guess goes far. A few collinear magnetic orders are tried wherever a moment survives, and the relaxation keeps the starting symmetry unless such an order lowers it. All this is at 0 K, for perfectly ordered crystals, without zero-point energy, spin–orbit coupling or a Hubbard U. VASP gives the energies, forces and stresses, and our own optimiser moves the atoms and the cell, with the stress corrected for the finite cutoff."}, "values": {"volume_Å3_per_atom": 40.57, "density_g_per_cm3": 3.38, "formation_energy_eV_per_atom": -1.804, "band_gap_eV": 4.12, "least_direct_gap_eV": 4.12, "magnetic_order": "none"}, "structure": {"cell": {"a": 6.872}, "sites": [["Rb", "4a", 0, 0, 0], ["Br", "4b", 0.5, 0.5, 0.5]], "relaxed_in": "rev-vdW-DF2", "starting_structure": "a measured one from the Crystallography Open Database", "before_relaxation": {"space_group": "Fm-3m", "cell": {"a": 6.877}, "sites": [["Rb", "4a", 0, 0, 0], ["Br", "4b", 0.5, 0.5, 0.5]]}}, "measured": ["Measured at an unlisted temperature: a = 6.877 Å (source paper unknown; COD 9009737). That cell is probably in the old kX units, and so may be 0.2% too short. The relaxed volume is 0.2% smaller.", "That cell is probably in kX units, and so 0.2% too short, which makes its volume 0.6% too small."], "notes_on_the_results": {"notes": ["Relaxed RbBr: space group Fm-3m, 2 atoms in the primitive cell, 40.57 Å³ per atom, 3.38 g/cm³", "Neighbours: Rb has 6 Br at 3.44 Å [RbBr₆ octahedron]. Br has 6 Rb at 3.44 Å.", "Formation energy: −1.804 eV per atom, from bcc Rb (space group Im-3m) and solid Br₂ (space group Cmce).", "Magnetism: no moments survive from a start with parallel spins.", "Band gap (rev-vdW-DF2): 4.12 eV, direct, at Γ."]}, "run_times": {"this_calculation": ["VASP, rev-vdW-DF2 single point (2 atoms, 4×4×4 k-mesh, spin-polarised, light settings): 16 s on 16 vCPUs (AMD EPYC).", "The learned potential PET-OMat, finite-difference Hessian to precondition DFT's relaxation, 2 runs (2 atoms): 8 s each on 4 vCPUs (AMD EPYC).", "VASP, rev-vdW-DF2 relaxation, 2 runs (2 atoms): 47 s (4×4×4 k-mesh, 4 steps) and 60 s (6×6×6 k-mesh, 3 steps) on 16 vCPUs (AMD EPYC).", "VASP, rev-vdW-DF2 single point with band energies (2 atoms, 5×5×5 k-mesh, bands at 49 k-points): 28 s on 16 vCPUs (AMD EPYC).", "Together these used 41 vCPU-minutes."]}}